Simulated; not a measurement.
{"formula": "Sc3Co", "space_group": "Cmcm", "property": "plasma frequency and Fermi velocity", "method": {"name": "r²SCAN", "program": "The DFT code and BoltzTraP2 26.3.1", "known_error": "In our tests on 28 metals, its plasma frequencies missed the measured ones by 13% in the median and were mostly too high, most of all in the magnets Fe and FeSn, at 1.7 and 2.6 times the measured."}, "notes": ["BoltzTraP2 interpolated the bands from 551 irreducible k-points. The sums over the Fermi surface are at 300 K, without spin–orbit coupling. The plasma frequency is Drude's, unscreened. All electrons are taken to have one mean free path λ, which isn't calculated. Correlations that make electrons heavier are left out.", "These are the figures of the magnetic order that is given, and can change much with that order.", "The remaining notes are on the crystal's structure and ground state.", "r²SCAN puts the magnetic metals Cr, Fe and Co too low in energy beside many of their compounds, so one that has been made can seem unstable, most of all where that element is among its competing phases.", "r²SCAN can give a metal moments that are too large, or that the real one lacks, and can choose the wrong order."], "structure": {"cell": {"a": 3.333, "b": 11.36, "c": 8.692}, "sites": [["Sc", "4c", 0, 0.0708, 0.25], ["Sc", "8f", 0, 0.3582, 0.0668], ["Co", "4c", 0, 0.7445, 0.25]], "relaxed_in": "r²SCAN", "starting_structure": "a calculated one from the Alexandria database"}, "values": {"plasma_frequency_eV": 1.72, "rms_fermi_velocity_1e5_m_per_s": 1.78, "resistivity_times_mean_free_path_1e-16_ohm_m2": 33.4, "lowest_plasma_frequency_eV": 1.39, "highest_plasma_frequency_eV": 1.99, "resistivity_times_mean_free_path_along_best_axis_1e-16_ohm_m2": 26.6, "resistivity_times_mean_free_path_along_worst_axis_1e-16_ohm_m2": 47.9, "spin_polarisation_of_current_percent": 57}, "ground_state": {"method": "r²SCAN", "program": "dft", "energy_above_hull_meV_per_atom": 27, "magnetic_order": "ferrimagnetic", "kind_of_order_is_decided_in_this_method": false}, "notes_on_the_results": {"notes": ["The plasma frequency is 1.99 eV along a, 1.74 along c and 1.39 along b, with a root mean square of 1.72.", "The resistivity times λ is 26.6 × 10⁻¹⁶ Ω m² along a, 31.8 along c and 47.9 along b, with a harmonic mean of 33.4.", "The mean plasma frequency is 1.53 eV for the majority spin and 0.80 eV for the minority spin, which add in squares. In these sums the two spins have 0.49 and 0.24 states per eV and atom, with root-mean-square velocities of 1.93 and 1.43 × 10⁵ m/s. With one relaxation time, the current's spin polarisation is 57%, in favour of the majority spin.", "The remaining notes are on the crystal's structure and ground state.", "Another structure of this formula, one built by analogy with a form of Y₃Co, in space group P2_12_12_1, lies 10 meV per atom below the crystal.", "Another structure of this formula, in space group Pnma, lies 8 meV per atom below the crystal."]}, "run_times": {"this_property": ["r²SCAN single point with band energies, 5 runs (8 atoms, 640 k-points, spin-polarised): from 22 s (bands at 320 k-points) to 1.7 min (bands at 551 k-points) on 16 vCPUs, summing to 5.0 min.", "BoltzTraP2, band interpolation and Boltzmann transport, 3 runs (8 atoms, 16 bands): from 6 s (88 irreducible k-points) to 8 s (551 irreducible k-points) on 4 vCPUs (Intel Xeon), summing to 20 s.", "Together these used 82 vCPU-minutes."]}}